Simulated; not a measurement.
{"formula": "Li4Al3Ge3O12Cl", "space_group": "P-43n", "property": "phonon spectrum", "method": {"name": "harmonic phonons by finite displacements in r²SCAN", "program": "The DFT code for the forces and phonopy 4.13 for the interpolation, with our own scripts for the force constants and sums", "known_error": "In our tests of r²SCAN on insulators without moments, the highest optical frequency at Γ, without any longitudinal shift, was typically 1.3% from the measured one (91 crystals) and the entropy at 298 K 1.2% (62), with nine in ten within about 6 and 4%, but one soft polar mode was 30% too low."}, "notes": ["The force constants are from frozen waves at 4 distinct wavevectors, on a superlattice that is at least 17 Å across.", "The LO–TO splitting is from Born charges and ε∞ found by perturbation theory with r²SCAN.", "The sums over the modes are given whether or not the crystal survives to each temperature, and leave out anharmonicity and thermal expansion.", "An instability between the calculated wavevectors could be missed, as could a weak one to a uniform strain.", "The Debye temperature is that of a Debye spectrum with the same mean frequency, and can lie far from the usual one, which rests on the sound waves.", "The dispersion's lines are in the reciprocal axes of the conventional cell, and run from Γ up to the wave that doubles the primitive cell. A point with * is interpolated, which is least sure for the lowest branches, and can make a real mode imaginary. At ζ = 0 the longitudinal modes have their shift for that direction. Only the lowest and the highest modes are listed, and … stands for the rest.", "The remaining notes are on the crystal's structure and ground state.", "The gap in r²SCAN is typically 20 to 30% too narrow, by our tests."], "values": {"has_imaginary_modes": false, "highest_frequency_cm-1": 912, "optical_frequencies_at_gamma_cm-1": [102, 102, 102, 104, 104, 104, 110, 110, 110, 123, 123, 123, 129, 151, 151, 152, 152, 152, 156, 156, 156, 167, 167, 167, 174, 174, 174, 206, 206, 206, 232, 232, 232, 246, 246, 246, 249, 249, 262, 265, 265, 265, 271, 271, 271, 272, 277, 277, 277, 295, 295, 295, 310, 310, 310, 317, 317, 317, 321, 321, 339, 339, 348, 349, 349, 349, 364, 364, 364, 391, 392, 392, 397, 397, 397, 404, 404, 404, 414, 414, 414, 420, 420, 420, 468, 468, 472, 542, 549, 549, 549, 550, 550, 608, 608, 619, 619, 619, 632, 632, 632, 662, 662, 662, 675, 688, 688, 688, 690, 690, 690, 790, 808, 808, 808, 815, 815, 815, 824, 824, 824, 825, 825, 825, 847, 860, 860, 869, 869, 869, 902, 902, 908, 908, 908], "frequencies_at_zone_boundary_cm-1": {"M": [60, 60, 74, 77, 80, 83, 100, 100, 105, 105, 106, 107, 118, 118, 130, 133, 134, 134, 149, 149, 153, 153, 160, 160, 169, 178, 178, 181, 189, 189, 213, 223, 223, 226, 226, 229, 230, 236, 250, 250, 252, 259, 260, 266, 266, 267, 268, 275, 275, 275, 279, 286, 291, 294, 294, 296, 311, 312, 315, 315, 321, 321, 339, 341, 341, 341, 346, 351, 355, 355, 358, 372, 385, 385, 388, 396, 396, 403, 407, 411, 411, 411, 413, 417, 417, 446, 463, 463, 468, 473, 540, 546, 546, 547, 550, 557, 598, 613, 615, 615, 616, 637, 645, 645, 650, 658, 661, 661, 670, 671, 698, 698, 717, 717, 800, 802, 804, 804, 810, 813, 822, 822, 825, 825, 827, 827, 854, 856, 862, 862, 866, 868, 899, 900, 906, 907, 912, 912], "X": [67, 67, 69, 69, 92, 92, 99, 99, 107, 107, 107, 107, 108, 108, 130, 130, 133, 133, 145, 145, 163, 163, 165, 165, 168, 168, 181, 181, 182, 182, 225, 225, 226, 226, 229, 229, 235, 235, 239, 239, 251, 251, 261, 261, 262, 262, 266, 266, 281, 281, 283, 283, 286, 286, 303, 303, 315, 315, 319, 319, 324, 324, 333, 333, 340, 340, 352, 352, 364, 364, 365, 365, 392, 392, 400, 400, 401, 401, 402, 402, 410, 410, 414, 414, 419, 419, 452, 452, 476, 476, 544, 544, 550, 550, 553, 553, 610, 610, 612, 612, 627, 627, 637, 637, 653, 653, 671, 671, 690, 690, 695, 695, 700, 700, 798, 798, 810, 810, 813, 813, 824, 824, 825, 825, 825, 825, 853, 853, 864, 864, 869, 869, 902, 902, 907, 907, 909, 909], "R": [80, 80, 80, 80, 80, 80, 101, 101, 101, 101, 101, 101, 108, 108, 108, 108, 148, 148, 148, 148, 148, 148, 161, 161, 161, 161, 172, 172, 214, 214, 229, 229, 229, 229, 229, 229, 244, 244, 244, 244, 244, 244, 270, 270, 270, 270, 270, 270, 278, 278, 290, 290, 290, 290, 290, 290, 320, 320, 320, 320, 325, 325, 325, 325, 325, 325, 350, 350, 350, 350, 350, 350, 395, 395, 397, 397, 397, 397, 397, 397, 413, 413, 413, 413, 462, 462, 462, 462, 462, 462, 546, 546, 546, 546, 546, 546, 614, 614, 614, 614, 614, 614, 662, 662, 662, 662, 665, 665, 665, 665, 665, 665, 736, 736, 804, 804, 804, 804, 804, 804, 820, 820, 828, 828, 828, 828, 860, 860, 860, 860, 860, 860, 906, 906, 906, 906, 906, 906]}, "dispersion_cm-1": {"(ζ, 0, 0)": {"ζ = 0": [0, 0, 0, 102, 102, 102, 104, 104, 104, 110, 110, 113, 123, 123, 123, 129, 151, 151, 152, 152, 152, 156, 156, 156, 167, 167, 167, 174, 174, 174, 206, 206, 206, 232, 232, 232, "…", 847, 860, 860, 869, 869, 869, 902, 902, 908, 908, 908, 908], "ζ = 1/4*": [36, 36, 50, 93, 93, 99, 100, 104, 104, 110, 110, 110, 111, 125, 125, 132, 137, 142, 142, 150, 159, "…", 902, 902, 908, 908, 908, 909], "ζ = 1/2": [67, 67, 69, 69, 92, 92, 99, 99, 107, 107, 107, 107, 108, 108, 130, 130, 133, 133, 145, 145, 163, 163, 165, 165, 168, 168, 181, 181, 182, 182, "…", 864, 864, 869, 869, 902, 902, 907, 907, 909, 909]}, "(ζ, ζ, 0)": {"ζ = 0": [0, 0, 0, 102, 102, 102, 104, 104, 104, 110, 110, 113, 123, 123, 123, 129, 151, 151, 152, 152, 152, 156, 156, 156, 167, 167, 167, 174, 174, 174, 206, 206, 206, 232, 232, 232, "…", 847, 860, 860, 869, 869, 869, 902, 902, 908, 908, 908, 908], "ζ = 1/4*": [34, 50, 78, 83, 90, 92, 101, 103, 104, 104, 107, 108, 110, 121, 128, "…", 904, 904, 907, 910, 910], "ζ = 1/2": [60, 60, 74, 77, 80, 83, 100, 100, 105, 105, 106, 107, 118, 118, 130, 133, 134, 134, 149, 149, "…", 899, 900, 906, 907, 912, 912]}, "(ζ, ζ, ζ)": {"ζ = 0": [0, 0, 0, 102, 102, 102, 104, 104, 104, 110, 110, 113, 123, 123, 123, 129, 151, 151, 152, 152, 152, 156, 156, 156, 167, 167, 167, 174, 174, 174, 206, 206, 206, 232, 232, 232, "…", 847, 860, 860, 869, 869, 869, 902, 902, 908, 908, 908, 908], "ζ = 1/4*": [48, 48, 82, 82, 89, 96, 100, 101, 101, 105, 107, 107, 108, 121, 121, 129, 129, 146, 146, 151, 160, 160, 161, "…", 868, 903, 903, 906, 907, 907, 910], "ζ = 1/2": [80, 80, 80, 80, 80, 80, 101, 101, 101, 101, 101, 101, 108, 108, 108, 108, 148, 148, 148, 148, 148, 148, 161, 161, 161, 161, 172, 172, 214, 214, 229, 229, 229, 229, 229, 229, 244, 244, 244, 244, 244, 244, 270, 270, 270, 270, 270, 270, 278, 278, 290, 290, 290, 290, 290, 290, 320, 320, 320, 320, 325, 325, 325, 325, 325, 325, 350, 350, 350, 350, 350, 350, "…", 804, 804, 804, 804, 804, 804, 820, 820, 828, 828, 828, 828, 861, 861, 861, 861, 861, 861, 906, 906, 906, 906, 906, 906]}}, "density_of_states": {"bin_width_cm-1": 50, "percent_of_modes": [1, 4, 9, 8, 8, 10, 9, 7, 7, 3, 3, 2, 6, 6, 1, 1, 8, 4, 4]}, "mean_frequency_cm-1": 427, "mean_frequency_by_element_cm-1": {"Li": 341, "Al": 487, "Ge": 303, "O": 498, "Cl": 109}, "debye_temperature_of_the_mean_frequency_K": 819, "widest_gap_cm-1": 64, "branch_groups": [{"branches": 90, "range_cm-1": [0, 476], "kinetic_energy_percent": {"O": 41, "Li": 26, "Ge": 16, "Al": 11}}, {"branches": 6, "range_cm-1": [540, 557], "kinetic_energy_percent": {"O": 87}}, {"branches": 18, "range_cm-1": [598, 736], "kinetic_energy_percent": {"O": 58, "Al": 31, "Ge": 11}}, {"branches": 12, "range_cm-1": [790, 828], "kinetic_energy_percent": {"O": 80, "Al": 14}}, {"branches": 6, "range_cm-1": [847, 869], "kinetic_energy_percent": {"O": 91}}, {"branches": 6, "range_cm-1": [899, 912], "kinetic_energy_percent": {"O": 78, "Al": 19}}], "zero_point_energy_meV_per_atom": 79.4, "vibrational_free_energy_meV_per_atom": {"50 K": 79, "100 K": 78, "200 K": 70, "298 K": 56, "600 K": -21, "1000 K": -176}, "vibrational_entropy_J_per_K_mol_atoms": {"50 K": 1.0, "100 K": 4.0, "200 K": 10.8, "298 K": 17.0, "600 K": 31.1, "1000 K": 43.0}, "isochoric_heat_capacity_J_per_K_mol_atoms": {"50 K": 2.3, "100 K": 6.7, "200 K": 13.4, "298 K": 17.4, "600 K": 22.4, "1000 K": 23.9}, "isochoric_specific_heat_at_298_K_J_per_g_K": 0.723, "mean_on_site_force_constant_N_per_m": {"Li": 51, "Al": 473, "Ge": 634, "O": 303, "Cl": 27}, "rms_displacement_along_one_axis_at_298_K_Å": {"Li": 0.123, "Al": 0.081, "Ge": 0.078, "O": 0.095, "Cl": 0.141}, "rms_displacement_along_one_axis_at_0_K_Å": {"Li": 0.088, "Al": 0.045, "Ge": 0.037, "O": 0.058, "Cl": 0.068}}, "structure": {"cell": {"a": 8.591}, "sites": [["Li", "8e", 0.1717, 0.1717, 0.1717], ["Al", "6c", 0.25, 0.5, 0], ["Ge", "6d", 0.25, 0, 0.5], ["O", "24i", 0.1002, 0.3634, 0.6371], ["Cl", "2a", 0, 0, 0]], "relaxed_in": "r²SCAN", "starting_structure": "a calculated one from the Materials Project"}, "ground_state": {"method": "r²SCAN", "program": "dft", "energy_above_hull_meV_per_atom": 12, "magnetic_order": "none"}, "notes_on_the_results": {"notes": ["The optical frequencies at Γ are without the shift of the longitudinal modes, which takes none above the highest.", "The zone's boundary is listed only where a wave doubles the cell. The softest mode there has 46% of its kinetic energy on Ge, 35% on O and 16% on Al."]}, "run_times": {"this_property": ["r²SCAN single point (46 atoms, 16 k-points): 23 s on 4 vCPUs (AMD EPYC).", "r²SCAN single point, 56 runs: from 10 s (46 atoms, 16 k-points) to 45 s (92 atoms, 8 k-points) on 16 vCPUs, summing to 19 min.", "r²SCAN DFPT permittivity and Born charges with their ground state (46 atoms, 3×3×3 k-mesh, further k-points of its own for the field's response): 27 s on 16 vCPUs (AMD EPYC).", "phonopy, phonon spectrum and thermal properties from given force constants (46 atoms): 7 s on 4 vCPUs (AMD EPYC).", "phonopy, phonon density of states from given force constants (46 atoms): 3 s on 4 vCPUs (AMD EPYC).", "phonopy, phonon dispersion from given force constants (46 atoms): 3 s on 4 vCPUs (AMD EPYC).", "Together these used 5.2 vCPU-hours."]}}